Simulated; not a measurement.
{"formula": "Tl3TaS4", "space_group": "I-43m", "property": "an insulator's quasiparticle gap, as photoemission measures it", "method": {"name": "G₀W₀, starting from the crystal as relaxed in r²SCAN+rVV10", "program": "dft", "settings": {"start": "r²SCAN"}, "as_run": ["G₀W₀ from r²SCAN, by the DFT code, on the structure that r²SCAN+rVV10 relaxed in the DFT code, with the screening's full dependence on frequency and without spin–orbit coupling or phonons."], "by_quantity": ["band gap, least direct gap: G₀W₀ from r²SCAN"], "in_general": "One step of many-body perturbation theory corrects a starting functional's band edges for screened exchange and correlation. Excitons, phonons and spin–orbit coupling, which usually lower absorption edges, are left out. Started from r²SCAN it averaged 0.1 eV above 24 simple solids' measured gaps, and started from HSE06 0.3, scattering by 0.2. From r²SCAN, shallow filled d levels left gaps too narrow, by 1.4 eV in CuCl and 0.5 in ZnO, probably partly because our basis is incomplete. The DFT code calculates the quasiparticle levels. Our own scripts extrapolate them in plane waves and k-points, interpolate the corrections onto the crystal's denser bands, and for heavy atoms may estimate spin–orbit coupling from its effect in r²SCAN."}, "notes": ["G₀W₀ from r²SCAN, by the DFT code, on the structure that r²SCAN+rVV10 relaxed in the DFT code, with the screening's full dependence on frequency and without spin–orbit coupling or phonons."], "values": {"band_gap_by_G₀W₀_from_r²SCAN_in_eV": 3.65, "least_direct_gap_by_G₀W₀_from_r²SCAN_in_eV": 3.67, "excess_of_the_least_direct_gap_over_the_band_gap_by_G₀W₀_from_r²SCAN_in_eV": 0.03}, "structure": {"cell": {"a": 7.652}, "sites": [["Tl", "6b", 0, 0.5, 0.5], ["Ta", "2a", 0, 0, 0], ["S", "8c", 0.1718, 0.1718, 0.1718]], "relaxed_in": "r²SCAN+rVV10", "starting_structure": "a measured one from the Crystallography Open Database"}, "notes_on_the_results": {"notes": ["Band gap by G₀W₀: 3.65 eV, indirect, from N to H. The least direct gap is 3.67 eV, at N. Other k-points, in another valley or along a flat band, lie so near an edge in energy that whether the gap is direct is too close to tell. Taken at face value, the conduction band is 0.03 eV higher at N than at H.", "In r²SCAN without rVV10, G₀W₀'s two edge states lie 2.85 eV apart. With bare exact exchange in place of r²SCAN's exchange and correlation they would lie 8.4 eV apart, so screening takes back 4.7 eV. The quasiparticles' weights Z are 0.76 at the top and 0.80 at the bottom.", "Convergence: 32 k-points, with the screening and the empty bands cut off at 100 eV, give an unconverged 3.46 eV. Extrapolating the mesh, from 16 and 32 points, changes that by 0.00 eV. Extrapolating the basis, by runs with harder PAW files and cutoffs of up to 260 eV on a coarser mesh, and by a remainder that is fitted to higher cutoffs in small cells, changes it by +0.18 eV. The numerical error is about ±0.06 eV, mostly from the basis.", "Spin–orbit coupling narrows r²SCAN's gap by 0.57 eV, and with its effect on each edge G₀W₀ would give about 3.08 eV."], "on_the_method": {"caveats": ["The numerical error is about ±0.06 eV, mostly from the basis."], "uncertainty_of_the_calculation": {"band gap": "0.06 eV"}}}, "run_times": {"this_calculation": ["G₀W₀@r²SCAN quasiparticle energies with their ground state, 6 runs (8 atoms): from 7 s (2 k-points, 547 bands, 100 eV screening cutoff) to 47 s (2 k-points, 2,190 bands, 260 eV screening cutoff) on 4 vCPUs (AMD EPYC), summing to 2.5 min.", "r²SCAN+rVV10 single point with band energies, 2 runs (8 atoms, 4×4×4 k-mesh): 6 s (bands at 3 k-points) and 7 s (bands at 1 k-point) on 4 vCPUs.", "r²SCAN single point, 2 runs (8 atoms): 9 s (6×6×6 k-mesh) and 11 s (4×4×4 k-mesh) on 4 vCPUs.", "r²SCAN single point with band energies, 4 runs (8 atoms, 4×4×4 k-mesh): from 6 s (bands at 32 k-points) to 16 s (bands at 25 k-points) on 4 vCPUs, summing to 39 s.", "r²SCAN+SOC single point with band energies (8 atoms, 4×4×4 k-mesh, with a search for the band edges over many further k-points): 11 s on 16 vCPUs (Intel Xeon).", "Together these used 18 vCPU-minutes."]}}